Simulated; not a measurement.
{"formula": "Cs2CdI4", "space_group": "P2_1/m", "property": "band gap", "method": {"name": "HSE06, without phonons or spin–orbit coupling, but for the values that name the coupling", "program": "dft", "known_error": "In our tests on 31 oxides and halides of Zn, Cd, Ga, In, Ge, Sn or Sb, HSE06's gap was nearly always narrower than the measured one, by 0.55 eV on average."}, "notes": ["The change that spin–orbit coupling makes to the gap is from HSE06 made self-consistent with it."], "structure": {"cell": {"a": 7.784, "b": 8.287, "c": 11.015, "beta": 110.95}, "sites": [["Cs", "2e", 0.1575, 0.25, 0.4655], ["Cs", "2e", 0.712, 0.25, 0.9084], ["Cd", "2e", 0.5895, 0.25, 0.2793], ["I", "2e", 0.2155, 0.25, 0.1386], ["I", "2e", 0.6891, 0.25, 0.5517], ["I", "4f", 0.2401, 0.0142, 0.786]], "relaxed_in": "r²SCAN+rVV10", "starting_structure": "a measured one from the Crystallography Open Database"}, "values": {"band_gap_eV": 3.77, "gap_type": "direct", "valence_top_at": "Γ", "conduction_bottom_at": "Γ", "least_direct_gap_eV": 3.77, "band_gap_with_spin_orbit_eV": 3.54, "least_direct_gap_with_spin_orbit_eV": 3.54}, "ground_state": {"method": "r²SCAN+rVV10", "program": "dft", "energy_above_hull_meV_per_atom": 0, "band_gap_eV": 3.24, "band_gap_with_spin_orbit_eV": 3.04, "magnetic_order": "none"}, "run_times": {"this_property": ["HSE06 single point with band energies (14 atoms, 12 k-points, bands at 6 k-points): 35 s on 32 vCPUs (AMD EPYC).", "HSE06 single point (14 atoms, 6 k-points): 16 s on 16 vCPUs (AMD EPYC).", "HSE06+SOC single point (14 atoms, 6 k-points): 91 s on 16 vCPUs (AMD EPYC).", "Together these used 47 vCPU-minutes."]}}